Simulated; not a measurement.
{"series": "RhCp(CO)2* → Rh(CO)2* + (Cp)* (Cp is cyclopentadienyl, C5H5) on Rh(111)", "what_changes": "the layer that covers the face", "about": "These values are gathered from the members' own records, and the series may have further members that aren't given here. A pair of members is compared in the methods that have both. The methods disagree on it if two put it in opposite orders, each by more than any stated margin, and it's otherwise too close to tell if one is within that margin. Signs are counted likewise. A percentage is null where the mean size is within the margin. Agreement between methods doesn't show that they're right.", "quantities": [{"quantity": "the top above the free molecule, in eV", "methods_and_checks": ["Plane-wave PAW DFT. rev-vdW-DF2 made the structures and vibrations, from starts that learned potentials proposed, and r²SCAN+rVV10, optB88-vdW and RPBE are single points on those structures. optB88-vdW is close kin to rev-vdW-DF2, so their agreement shows little. RPBE has no dispersion, so it binds large fragments too weakly, to the slab and to each other. A star marks what is adsorbed. Energies are electronic, with no zero-point energy unless they say so. PET-MAD ran with D3 dispersion. A covered cell keeps its whole layer, and no barrier to getting through that is counted. Against 15 barriers of small molecules on Ru, Rh, Ir and NiAl, derived from measurements (three are those of functionals that match molecular beams, one of them RPBE), the mean absolute error was 0.41 eV (46% of the mean size) in rev-vdW-DF2, 0.50 (55%) in r²SCAN+rVV10, 0.35 (39%) in optB88-vdW and 0.16 (18%) in RPBE. On average rev-vdW-DF2 put the 7 from the gas 0.56 eV (77%) too low, the 5 splittings on the surface 0.29 eV (31%) too low and the 3 recombinations 0.28 eV (22%) too high. In rev-vdW-DF2, 29 differences between them of over 0.2 eV (0.87 on average) were 58% off, and 86% had the right sign. So rev-vdW-DF2 missed our pass mark (0.2 eV and 25%, with differences under 50% off and 85% right in sign). RPBE met it. Trends between faces are barely tested. No measured case had a halogen, a precursor or a large ligand, or was on Mo or a silicide. That check is of clean faces. Among spectators only two values were checked, water's binding among O on Ru and CO's barrier to burning among O on Rh (with 0.44 of a layer, against the measured 0.5), and the mean absolute error was 0.18 eV (20% of the mean size) in rev-vdW-DF2, 0.33 (37%) in r²SCAN+rVV10, 0.18 (21%) in optB88-vdW and 0.27 (30%) in RPBE. These are too few for a pass."], "members": [{"member": "none", "note": "The reactants are still whole on both sides of this saddle, so it only changes how they're bound. ", "rev-vdW-DF2": -2.74, "r²SCAN+rVV10": -3.22, "optB88-vdW": -2.74, "RPBE": -0.79}, {"member": "(Cp)*, 2 in the cell, or 1.3 a nm² (Cp is cyclopentadienyl, C5H5)", "note": "The reactants are still whole on both sides of this saddle, so it only changes how they're bound. Its own record lists doubts.", "rev-vdW-DF2": -2.7, "r²SCAN+rVV10": -3.19, "optB88-vdW": -2.76, "RPBE": -0.49}, {"member": "(Cp)*, 3 in the cell, or 1.9 a nm² (Cp is cyclopentadienyl, C5H5)", "note": "Its own record lists doubts.", "rev-vdW-DF2": -2.26, "r²SCAN+rVV10": -2.83, "optB88-vdW": -2.18, "RPBE": 0.93}, {"member": "NH*, 6 in the cell, or 3.8 a nm²", "note": "Its own record lists doubts.", "rev-vdW-DF2": -2.4, "r²SCAN+rVV10": -2.94, "optB88-vdW": -2.35, "RPBE": 0.04}, {"member": "H*, 8 in the cell, or 5.1 a nm²", "note": "On the lowest proposed path DFT couldn't converge this step's saddle, so the barrier is only an estimate, which may be too high or too low. Its own record lists doubts.", "rev-vdW-DF2": -2.6, "r²SCAN+rVV10": -3.13, "optB88-vdW": -2.57, "RPBE": -0.32}, {"member": "CO*, 9 in the cell, or 5.7 a nm²", "note": "The reactants are still whole on both sides of this saddle, so it only changes how they're bound.", "rev-vdW-DF2": -2.69, "r²SCAN+rVV10": -3.22, "optB88-vdW": -2.79, "RPBE": -0.18}, {"member": "NH*, 9 in the cell, or 5.7 a nm²", "note": "The reactants are still whole on both sides of this saddle, so it only changes how they're bound. Its own record lists doubts.", "rev-vdW-DF2": -1.4, "r²SCAN+rVV10": -1.94, "optB88-vdW": -1.5, "RPBE": 0.7}, {"member": "CO*, 12 in the cell, or 7.6 a nm²", "note": "Its own record lists doubts.", "rev-vdW-DF2": -1.33, "r²SCAN+rVV10": -2.04, "optB88-vdW": -1.3, "RPBE": 2.38}, {"member": "O*, 16 in the cell, or 10.2 a nm²", "note": "Its own record lists doubts.", "rev-vdW-DF2": 0.33, "r²SCAN+rVV10": -0.55, "optB88-vdW": 0.4, "RPBE": 3.4}, {"member": "H*, 20 in the cell, or 12.7 a nm²", "note": "Its own record lists doubts.", "rev-vdW-DF2": -1.97, "r²SCAN+rVV10": -2.37, "optB88-vdW": -1.96, "RPBE": 0.2}], "agreement": {"margin": 0.05, "all methods but RPBE": {"on_each_member's_sign": {"agree": 9, "disagree": 1}, "on_each_pair's_order": {"agree": 41, "disagree": 1, "too_close_to_tell": 3}}, "all methods": {"on_each_member's_sign": {"agree": 4, "disagree": 5, "too_close_to_tell": 1}, "on_each_pair's_order": {"agree": 38, "disagree": 4, "too_close_to_tell": 3}}, "r²SCAN+rVV10 against rev-vdW-DF2": {"on_each_member's_sign": {"agree": 9, "disagree": 1}, "on_each_pair's_order": {"agree": 41, "disagree": 1, "too_close_to_tell": 3}, "mean_difference": -0.567, "mean_absolute_difference_as_percent_of_the_mean_size": 27.8, "mean_absolute_difference_in_changes_between_members_as_percent_of_their_mean_size": 13.9}, "optB88-vdW against rev-vdW-DF2": {"on_each_member's_sign": {"agree": 10, "disagree": 0}, "on_each_pair's_order": {"agree": 42, "disagree": 0, "too_close_to_tell": 3}, "mean_difference": 0.001, "mean_absolute_difference_as_percent_of_the_mean_size": 2.6, "mean_absolute_difference_in_changes_between_members_as_percent_of_their_mean_size": 7.6}, "RPBE against rev-vdW-DF2": {"on_each_member's_sign": {"agree": 5, "disagree": 4, "too_close_to_tell": 1}, "on_each_pair's_order": {"agree": 39, "disagree": 3, "too_close_to_tell": 3}, "mean_difference": 2.56, "mean_absolute_difference_as_percent_of_the_mean_size": 125.5, "mean_absolute_difference_in_changes_between_members_as_percent_of_their_mean_size": 63.5}}}]}